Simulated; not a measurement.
{"formula": "Li2In2SiSe6", "space_group": "Cc", "property": "self-trapping of a carrier as a small polaron", "of": {"carrier": "electron"}, "method": {"name": "r²SCAN+rVV10 supercell at one k-point, searched from several distortions in PBEsol, with the carrier's self-interaction avoided by taking its energy from an orbital of the distorted, neutral cell and its forces from a run with a twentieth of it, and corrected for the cell's size", "program": "VASP 6.6.1, with our DFT code for the permittivities, and pydefect 0.10.1 for the correction", "known_error": "In 34 cases in oxides and halides, of which only three were free holes, it agreed with measurement on whether a carrier traps itself."}, "notes": ["A starting distortion around a single atom was calculated for In, and for no other element.", "The remaining notes are on the crystal's structure and ground state.", "The gap in r²SCAN+rVV10 is typically 20 to 30% too narrow, by our tests."], "values": {"trapping_energy_eV": 0.0}, "structure": {"cell": {"a": 12.67, "b": 7.368, "c": 12.614, "beta": 109.92}, "sites": [["Li", "4a", 0, 0.1016, 0], ["Li", "4a", 0.2102, 0.3007, 0.6654], ["In", "4a", 0.0222, 0.4035, 0.3127], ["In", "4a", 0.3441, 0.0674, 0.0095], ["Si", "4a", 0.2749, 0.2328, 0.2516], ["Se", "4a", 0.0178, 0.2544, 0.4978], ["Se", "4a", 0.1979, 0.2638, 0.0627], ["Se", "4a", 0.2044, 0.0191, 0.8029], ["Se", "4a", 0.2305, 0.4795, 0.335], ["Se", "4a", 0.3959, 0.2364, 0.6222], ["Se", "4a", 0.4635, 0.2485, 0.3021]], "relaxed_in": "r²SCAN+rVV10", "starting_structure": "a measured one from the Crystallography Open Database"}, "ground_state": {"method": "r²SCAN+rVV10", "program": "our DFT code", "energy_above_hull_meV_per_atom": 0, "magnetic_order": "none"}, "notes_on_the_results": {"notes": ["The supercell has 66 atoms, and its images lie 12.6 Å apart. In that cell, at one mean-value k-point, away from Γ, VASP relaxed three starting distortions with PBEsol, and then with r²SCAN+rVV10 the lowest that stayed localised. In r²SCAN+rVV10, at that k-point, the undistorted cell's lowest empty orbital is 55% on Se, 35% on In and 7% on Si, counting only what lies within spheres about the atoms, which would miss much of it if it is s-like. The electron's level is the energy of the lowest empty orbital of the distorted, neutral cell.", "A localised electron is only metastable, and costs 0.23 eV more than a free one at the conduction-band bottom. So the trapping energy is given as 0. Its level lies 0.52 eV below that edge, and the distortion costs 0.75 eV.", "38% of its orbital is on one In, with 53% in all on four Se nearby. The In's 4 bonds to Se, of 2.62 Å, lengthen by between 0.18 and 0.25 Å.", "These energies already include pydefect's correction for the cell's small size, mostly for the ions' polarisation beyond it. It lowers the electron's energy by 0.12 eV and deepens its level by 0.24 eV, but those parts depend on the supercell, and only the totals belong to the crystal. The correction uses a high-frequency permittivity of 5.2 to 6.1 by axis, and a static permittivity of 8.8 to 10.7 by axis."]}, "run_times": {"this_property": ["Our DFT code, r²SCAN single point (22 atoms, 24 k-points): 23 s on 4 vCPUs (AMD EPYC).", "Our DFT code, r²SCAN single point (22 atoms, 75 k-points): 15 s on 16 vCPUs (AMD EPYC).", "Our DFT code, r²SCAN single point with band energies (22 atoms, 24 k-points, bands at 54 k-points): 36 s on 16 vCPUs (Intel Xeon).", "Our DFT code, r²SCAN single point with band energies (22 atoms, 24 k-points, bands at 5 k-points): 22 s on 4 vCPUs (AMD EPYC).", "Our DFT code, r²SCAN DFPT Γ-point phonons, permittivity and Born charges with their ground state (22 atoms, 30 k-points, further k-points of its own for the field's response): 7.0 min on 16 vCPUs (Intel Xeon).", "pydefect, finite-size charge corrections, 4 runs: 3 s each on 4 vCPUs (Intel Xeon), summing to 12 s."]}}